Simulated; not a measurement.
{"material": "amorphous Co₆₅Fe₁₅B₁₃Ta₇", "nominal_atomic_percent": {"B": 13.0, "Co": 65.0, "Fe": 15.0, "Ta": 7.0}, "how_its_cells_were_made": "The learned potential PET-OMat-S 1.0 cooled 4 melts of about 100 atoms (starting temperature 2800 to 3200 K) at 76 to 87 K/ps, with its pressure corrected to DFT's, to 45% of their starting temperature, and then to 300 K in a few ps. VASP, in r²SCAN at one k-point, with collinear spin from a ferromagnetic start, then relaxed each glass's atoms and volume at 0 K. So fast a quench leaves more disorder than a real glass has, and the composition may really crystallise or unmix.", "cell": "Number 3 of 4. One cell's values scatter about the glass's.", "atoms_in_the_cell": {"B": 13, "Co": 64, "Fe": 15, "Ta": 7}, "structure": {"method": "A learned potential's quench, relaxed in r²SCAN by VASP.", "cubic_cell_side_angstrom": 10.203, "positions_angstrom": {"B": [[0.3, 7.85, 0.32], [8.15, 9.32, 7.85], [4.88, 9.6, 7.92], [2.9, 3.49, 9.62], [0.09, 1.13, 5.18], [5.13, 5.6, 0.21], [2.4, 2.03, 6.67], [8.93, 3.39, 3.08], [4.04, 8.5, 1.73], [8.26, 6.3, 5.83], [1.91, 0.62, 1.16], [3.43, 0.07, 4.49], [0.91, 5.17, 4.82]], "Co": [[2.57, 4.6, 3.66], [8.82, 0.59, 9.12], [7.3, 2.11, 2.58], [8.15, 8.26, 6.13], [3.51, 4.62, 1.19], [4.65, 3.36, 5.47], [3.82, 8.95, 6.07], [2.17, 4.0, 5.98], [2.99, 2.08, 4.46], [6.93, 4.72, 6.18], [0.29, 0.06, 7.53], [3.98, 7.61, 8.06], [7.9, 5.42, 2.48], [6.34, 9.96, 9.8], [4.7, 1.29, 8.95], [1.23, 3.86, 0.42], [6.65, 0.68, 7.72], [3.3, 5.4, 9.04], [7.36, 2.25, 9.99], [4.87, 5.45, 4.44], [9.71, 2.97, 9.1], [1.6, 6.15, 7.56], [0.93, 6.73, 3.4], [5.56, 1.48, 1.06], [9.88, 8.14, 8.2], [3.27, 6.72, 2.74], [6.39, 4.07, 1.23], [8.98, 7.48, 3.86], [9.11, 5.08, 4.43], [8.09, 6.49, 7.83], [8.8, 4.09, 0.82], [6.12, 9.49, 5.97], [3.59, 3.05, 7.77], [6.8, 3.97, 3.93], [3.34, 2.01, 0.61], [5.71, 9.57, 1.86], [7.66, 4.32, 8.78], [5.73, 7.83, 0.18], [5.27, 0.82, 3.88], [3.67, 7.04, 0.42], [0.32, 4.61, 2.44], [5.66, 7.09, 6.24], [7.33, 7.79, 2.04], [1.48, 3.95, 8.24], [8.4, 8.31, 10.04], [4.27, 5.16, 6.89], [2.79, 10.07, 8.05], [5.77, 5.88, 8.5], [1.93, 7.83, 9.26], [1.9, 0.36, 5.77], [10.12, 9.27, 4.93], [8.57, 0.47, 6.15], [5.52, 6.02, 2.23], [8.67, 2.78, 5.1], [3.51, 0.29, 2.43], [0.42, 2.24, 6.76], [1.95, 8.63, 1.6], [0.63, 3.03, 4.26], [1.57, 6.18, 1.09], [3.66, 9.64, 0.02], [6.46, 8.26, 8.14], [2.16, 8.67, 4.1], [0.04, 6.91, 5.8], [9.49, 6.7, 1.6]], "Fe": [[1.6, 8.42, 6.79], [9.85, 9.03, 2.22], [1.63, 1.64, 9.15], [4.35, 1.06, 6.41], [2.04, 2.67, 2.36], [6.91, 6.6, 4.27], [0.62, 9.8, 10.01], [9.16, 1.08, 3.5], [7.34, 6.12, 0.16], [5.91, 3.07, 7.59], [6.59, 1.88, 5.44], [8.21, 2.43, 7.42], [1.28, 0.57, 3.35], [5.01, 3.58, 9.69], [7.97, 0.13, 1.23]], "Ta": [[2.88, 6.57, 5.4], [4.85, 8.27, 3.89], [9.96, 1.85, 1.22], [4.65, 3.12, 2.83], [9.97, 5.77, 9.43], [9.67, 4.57, 6.79], [7.48, 9.58, 3.87]]}}, "density": {"method": "The volume that VASP's r²SCAN gave after the learned potential's quench.", "known_error": "Against 31 measured amorphous metals it was 3% high on average, and its root-mean-square error in a change was 9%.", "g_per_cm3": 9.41}}